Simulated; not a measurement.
{"formula": "K2CuMgCl5", "space_group": "Cmc2_1", "property": "band gap", "method": {"name": "HSE06, without phonons or spin–orbit coupling, but for the values that name the coupling", "program": "dft", "known_error": "In our tests on 80 compounds of Cu or Ag, HSE06 missed the measured gap by 0.35 eV on average, and was usually too narrow."}, "notes": ["The remaining notes are on the crystal's structure and ground state.", "r²SCAN binds monovalent Cu in halides too weakly against divalent Cu and the metal, by 0.3 to 0.5 eV for each Cu atom in our tests against measurement. So it makes the real CuCl, CuBr and CuI unstable, and halides with less Cu too stable."], "structure": {"cell": {"a": 3.856, "b": 17.806, "c": 12.454}, "sites": [["K", "4a", 0, 0.1154, 0], ["K", "4a", 0, 0.1291, 0.3767], ["Cu", "4a", 0, 0.4521, 0.2491], ["Mg", "4a", 0, 0.2064, 0.6747], ["Cl", "4a", 0, 0.0646, 0.6543], ["Cl", "4a", 0, 0.2904, 0.0404], ["Cl", "4a", 0, 0.3048, 0.3121], ["Cl", "4a", 0, 0.3429, 0.6861], ["Cl", "4a", 0, 0.501, 0.4122]], "relaxed_in": "r²SCAN+rVV10", "starting_structure": "a calculated one from the Alexandria database"}, "values": {"band_gap_eV": 3.93, "gap_type": "direct", "valence_top_at": "Γ", "conduction_bottom_at": "Γ", "least_direct_gap_eV": 3.93, "band_gap_with_spin_orbit_eV": 3.89}, "ground_state": {"method": "r²SCAN+rVV10", "program": "dft", "energy_above_hull_meV_per_atom": 21, "band_gap_eV": 2.6, "magnetic_order": "none"}, "notes_on_the_results": {"notes": ["The gap with spin–orbit coupling is HSE06's, less the 0.04 eV that the coupling takes from the gap in r²SCAN on this structure."]}, "run_times": {"this_property": ["HSE06 single point with band energies (18 atoms, 24 k-points, bands at 2 k-points): 57 s on 16 vCPUs (Intel Xeon).", "r²SCAN single point, 2 runs (18 atoms): 22 s (24 k-points) and 49 s (120 k-points) on 4 vCPUs (Intel Xeon).", "r²SCAN single point with band energies (18 atoms, 24 k-points, bands at 48 k-points): 9 s on 16 vCPUs (AMD EPYC).", "r²SCAN single point with band energies (18 atoms, 24 k-points, bands at 4 k-points): 22 s on 4 vCPUs (Intel Xeon).", "r²SCAN+SOC single point with band energies (18 atoms, 24 k-points, with a search for the band edges over many further k-points): 2.1 min on 16 vCPUs (Intel Xeon).", "Together these used 58 vCPU-minutes.", "Of these, the runs added for a study of the band edges with spin–orbit coupling (methods run: r²SCAN, r²SCAN+SOC) used 43 vCPU-minutes.", "A calculation may also rest on runs that weren't added for it."]}}